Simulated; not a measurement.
{"formula": "TiV6Ga", "space_group": "Amm2", "property": "relaxed structure and formation energy", "method": {"name": "r²SCAN", "program": "dft", "known_error": "On magnetic metals in our tests, it missed measured formation enthalpies by 0.08 eV per atom and volumes by 2% on average. Its competing phases and elements may have used any of our builds. Put on one zero, their energies agreed within 0.13 meV per atom in nine of ten, but about one magnetic run in fifty ended in another state."}, "notes": ["A learned potential took the relaxation's first steps, and DFT finished it. No distortion of lower symmetry was looked for, except any that an order of spins or orbitals brings, so the crystal may be unstable against one.", "The hull is built from a list of measured and predicted phases of these elements, in the same method. Most of those were relaxed by a learned potential and then loosely by DFT, which in a few left the potential's cell as it was.", "In our tests the cohesive energies of 22 transition metals missed by 0.4 eV per atom on average, and a compound carries its elements' errors in proportion.", "The states at the Fermi level are averaged over about 0.1 eV.", "A label such as V1 counts that element's sites, in the structure's order.", "The formation energy is relative to ω-Ti (lower in r²SCAN than its usual form), bcc V and α-Ga.", "Our list of phases has no other structure of this formula, so none was compared.", "r²SCAN can give a metal moments that are too large, or that the real one lacks, and can choose the wrong order."], "values": {"formation_energy_eV_per_atom": -0.096, "energy_above_hull_meV_per_atom": 65, "cohesive_energy_eV_per_atom": 4.54, "band_gap_eV": 0.0, "states_at_fermi_level_per_eV_per_atom": 0.84, "unenhanced_sommerfeld_coefficient_mJ_per_K2_per_mol_of_atoms": 1.99, "density_g_per_cm3": 6.22, "volume_Å3_per_atom": 14.12, "magnetic_order": "antiferromagnetic", "kind_of_order_is_decided_in_this_method": true, "net_moment_μB_per_formula_unit": 0.0, "dimensions_of_bonding": 3, "is_polar": true, "nearest_neighbours_Å": {"V–V": 2.53, "Ti–V": 2.6, "V–Ga": 2.64}, "neighbours": {"Ti": "12 V at 2.60 to 3.07 Å and 2 Ga at 3.00 Å", "V1": "10 V (8 at 2.58 to 2.70 and 2 at 3.11 Å), 2 Ga at 3.00 Å and 2 Ti at 3.07 Å", "V2": "10 V (8 at 2.53 to 2.68 and 2 at 3.11 Å), 2 Ti at 3.03 Å and 2 Ga at 3.07 Å", "V3": "9 V at 2.53 to 3.05 Å, 2 Ti at 2.60 and 2.72 Å and 2 Ga at 2.71 Å", "V4": "10 V at 2.58 to 3.20 Å, 2 Ga at 2.64 and 2.68 Å and 2 Ti at 2.66 Å", "Ga": "12 V at 2.64 to 3.07 Å and 2 Ti at 3.00 Å"}, "lowest_mixture_of_other_formulas": [{"formula": "V", "share_of_atoms": 0.417}, {"formula": "V7Ga", "space_group": "F4_132", "share_of_atoms": 0.333, "formation_energy_eV_per_atom": -0.147, "structure_is_from": "our own calculations"}, {"formula": "Ti3VGa2", "space_group": "P-3m1", "share_of_atoms": 0.25, "formation_energy_eV_per_atom": -0.447, "structure_is_by_analogy": true}], "energy_above_that_mixture_meV_per_atom": 65}, "structure": {"cell": {"a": 4.237, "b": 6.14, "c": 8.681}, "sites": [["Ti", "2a", 0, 0, 0], ["V", "2a", 0, 0, 0.4884], ["V", "2b", 0.5, 0, 0.7498], ["V", "4d", 0, 0.2244, 0.7461], ["V", "4e", 0.5, 0.2392, 0.4974], ["Ga", "2b", 0.5, 0, 0.2443]], "relaxed_in": "r²SCAN", "before_relaxation": {"source": "a calculated one from the Alexandria database", "space_group": "Amm2", "cell": {"a": 4.202, "b": 6.164, "c": 8.633}, "sites": [["Ti", "2a", 0, 0, 0], ["V", "2a", 0, 0, 0.4806], ["V", "2b", 0.5, 0, 0.7429], ["V", "4d", 0, 0.2175, 0.7371], ["V", "4e", 0.5, 0.2391, 0.4942], ["Ga", "2b", 0.5, 0, 0.2404]]}}, "run_times": {"relaxation_and_ground_state": ["The learned potential PET-OMat, first guess at the structure, which DFT may not use (8 atoms): 10 s on 4 vCPUs (AMD EPYC).", "r²SCAN single point, 2 runs (8 atoms, spin-polarised): 49 s (90 k-points) and 83 s (288 k-points, light settings) on 4 vCPUs (AMD EPYC).", "r²SCAN relaxation, 3 runs (spin-polarised, 7 steps): from 23 s (8 atoms, 360 k-points) to 33 s (16 atoms, 180 k-points) on 16 vCPUs (AMD EPYC), summing to 88 s.", "r²SCAN single point, 23 runs (8 atoms, 288 k-points, light settings): from 13 s to 38 s (spin-polarised) on 4 vCPUs (AMD EPYC), summing to 9.6 min.", "r²SCAN single point, 6 runs (spin-polarised): from 11 s (16 atoms, 144 k-points, light settings) to 37 s (16 atoms, 384 k-points) on 16 vCPUs (AMD EPYC), summing to 2.4 min.", "r²SCAN single point with band energies (8 atoms, 768 k-points, bands at 585 k-points, spin-polarised): 59 s on 16 vCPUs (AMD EPYC).", "Together these used 2.1 vCPU-hours."]}}